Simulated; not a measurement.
{"formula": "Ba3TiSn2O9", "space_group": "P-3m1", "property": "elastic stiffness", "method": {"name": "r²SCAN, from the stresses under strains of about 1% with the atoms relaxed, at 0 K", "program": "dft", "known_error": "In our tests of r²SCAN on semiconductors and insulators without moments, the bulk modulus was typically 6% from the measured one (167 crystals), and the shear modulus 4%, mostly too high (57)."}, "notes": ["The constants are the independent ones, in Voigt's notation, with x along a and y in the plane of a and b.", "The first three moduli are a polycrystal's, as Hill's means of Reuss's and Voigt's bounds, and they give the sound speeds and the Debye temperature. The hydrostatic bulk modulus is a single crystal's, in the limit of zero pressure. The minimum conductivity is Cahill's estimate of what vibrations alone would carry in the same solid fully disordered, at high temperature, and isn't the crystal's.", "An elastically stable crystal can still have unstable vibrations.", "The values leave out spin–orbit coupling.", "The remaining notes are on the crystal's structure and ground state.", "In a wide-gap oxide of Ti, V, Nb, Ta, Mo or W, the gap in r²SCAN is typically 0 to 15% below the measured edge of absorption, by our tests."], "structure": {"cell": {"a": 5.777, "c": 7.077}, "sites": [["Ba", "1a", 0, 0, 0], ["Ba", "2d", "1/3", "2/3", 0.3347], ["Ti", "1b", 0, 0, 0.5], ["Sn", "2d", "1/3", "2/3", 0.829], ["O", "3e", 0.5, 0, 0], ["O", "6i", 0.1626, 0.8374, 0.6613]], "relaxed_in": "r²SCAN", "starting_structure": "a calculated one from the Alexandria database"}, "values": {"bulk_modulus_GPa": 166, "shear_modulus_GPa": 106, "young_modulus_GPa": 262, "poisson_ratio": 0.24, "elastically_stable": true, "elastic_constants_GPa": {"C11": 310, "C12": 95.9, "C13": 91.0, "C33": 315, "C44": 103, "C14": 6.5}, "density_g_per_cm3": 6.83, "hydrostatic_bulk_modulus_GPa": 166, "bulk_modulus_bounds_GPa": [166, 166], "shear_modulus_bounds_GPa": [106, 106], "universal_anisotropy_index": 0.02, "bulk_over_shear_modulus": 1.56, "young_moduli_along_x_y_z_GPa": [266, 266, 274], "linear_compressibilities_along_x_y_z_per_TPa": [2.01, 2.01, 2.02], "longitudinal_sound_speed_km_per_s": 6.7, "transverse_sound_speed_km_per_s": 3.94, "mean_sound_speed_km_per_s": 4.37, "debye_temperature_K": 544, "minimum_lattice_thermal_conductivity_W_per_m_K": 1.4}, "ground_state": {"method": "r²SCAN", "program": "dft", "energy_above_hull_meV_per_atom": 0, "magnetic_order": "none"}, "run_times": {"this_property": ["r²SCAN relaxation in a fixed cell for the elastic constants, 4 runs (15 atoms, 100 k-points, 4 steps): 10 to 14 s each on 16 vCPUs (AMD EPYC), summing to 50 s."]}}